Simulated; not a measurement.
{"formula": "Ag3TeS", "space_group": "P-1", "property": "Seebeck coefficient against doping and temperature", "of": {"carriers": "electrons"}, "method": {"name": "Boltzmann equation at a constant relaxation time, on r²SCAN's bands with spin–orbit coupling", "program": "The DFT code and BoltzTraP2 26.3.1", "known_error": "In our tests on six undoped semimetals at 300 K, it had the wrong sign in four, and missed the measured coefficients by 9 to 177 μV/K. In later tests with the DFT code on ScAs and WSi₂, whose bands overlap by over 1 eV, it had the right signs, and missed their small coefficients by up to 7 μV/K. Our only test on a doped crystal whose bands overlap by over 0.1 eV in r²SCAN was Cu₃SbSe₄, which is really a semiconductor, and there it missed measured coefficients by up to 340 μV/K."}, "notes": ["Each mass is that of one parabolic band with as many electrons and the same conductivity or Seebeck coefficient. Those are of the electrons alone, and count the undoped crystal's own among them. The Seebeck mass is null where no such band was found.", "While one sign of carrier conducts, the coefficient depends on how the relaxation time changes with energy, and not on its length. The second set of values has scattering in proportion to the density of states, which in doped crystals missed measurements by more, nearly always falling short, and sometimes had the wrong sign. Among undoped semimetals it had the measured sign in CoSi, NbP, NbAs, TaAs and ScAs, but on r²SCAN's bands not in Fe₂VAl.", "Doping only moves the Fermi level in the static crystal's bands, which is crude at 10²¹ per cm³. Phonon drag and polarons are left out, and whether the crystal can be so doped or so heated isn't calculated."], "caution": "Some of these results are doubtful; see the notes after them.", "values": {"seebeck_coefficient_microvolt_per_K": null}, "structure": {"cell": {"a": 5.911, "b": 6.829, "c": 7.213, "alpha": 61.17, "beta": 68.93, "gamma": 67.27}, "sites": [["Ag", "2i", 0.0718, 0.2389, 0.1248], ["Ag", "2i", 0.1205, 0.1809, 0.6025], ["Ag", "2i", 0.3848, 0.8637, 0.9666], ["Te", "2i", 0.36, 0.8584, 0.4176], ["S", "2i", 0.1334, 0.5812, 0.184]], "relaxed_in": "r²SCAN", "starting_structure": "a calculated one from the Alexandria database"}, "ground_state": {"method": "r²SCAN", "program": "dft", "energy_above_hull_meV_per_atom": 59, "magnetic_order": "none"}, "notes_on_the_results": {"notes": ["The interpolation misses further points by about 14 meV, which is more than our check allows. So the figures are only a guide, and aren't counted as this crystal's values.", "The undoped crystal's own electrons and holes change the coefficient by 10 μV/K or more up to 10²¹ per cm³ at 300 K, up to 10²¹ at 600 K and up to 10²¹ at 900 K, and the second set's often at heavier doping and lower temperature too. Those values, of which some even have their sign reversed, hang on the overlap, and on giving electrons and holes the same relaxation time. r²SCAN can close a real gap.", "The bands have an overlap of 1.16 eV, against an overlap of 1.17 eV without spin–orbit coupling. A narrow gap or an overlap can change much with the method, and these results with it.", "Within 0.3 eV of their bottom, the conduction bands have minima at a point near k = (0.01, 0.31, 0.3) (2 valleys). Here k is in the reciprocal axes of the conventional cell. Valleys with a barrier of under 15 meV between them count as one.", "BoltzTraP2 interpolated the bands from 650 k-points that symmetry leaves distinct, and misses further points in and around the overlap by about 14 meV.", "If the real crystal has a gap, even HSE06 may leave it too narrow or closed, since the structure was relaxed without one, which can move the bonds that set it.", "The undoped values hang on the overlap, and the coefficient above all on the assumption that electrons and holes have the same relaxation time.", "The values without an axis are for grains of all orientations side by side. In so low a symmetry the axes are the conductivity's principal ones, which are found anew at each doping and temperature. It can conduct under 5% as well along the third as it does at best, so the coefficient there is of little use, and a few carriers of the other sign can set it.", "The highest power factor is sought among the dopings of 10¹⁷ to 10²¹ per cm³ that give the coefficient the carriers' own sign, and leave the Fermi level within 0.5 eV of the overlap. At 300, 600 and 900 K it is still rising at one of those limits. At 300, 600 and 900 K its coefficient is under 100 μV/K in size, so the carriers' own conduction of heat would leave a poor thermoelectric."]}, "run_times": {"this_property": ["r²SCAN+SOC single point with band energies, 5 runs (10 atoms, 252 k-points): from 71 s (bands at 155 k-points) to 2.2 min (bands at 137 k-points) on 16 vCPUs (Intel Xeon), summing to 8.4 min.", "BoltzTraP2, band interpolation and Boltzmann transport (10 atoms, 9 bands, 650 irreducible k-points): 10 s on 4 vCPUs (AMD EPYC).", "BoltzTraP2, band interpolation and search for valleys (10 atoms, 9 bands, 650 irreducible k-points): 7 s on 4 vCPUs (AMD EPYC).", "Together these used 2.3 vCPU-hours."]}}